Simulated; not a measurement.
{"what": "the F 1s and C 1s XPS lines at a defect", "defect": "a dangling bond on C, backed by three Si", "passivant": "F", "place": "0.9 Å into the 4H-SiC from interface 2, the C face, (000-1), of 4H-SiC under SiO₂", "stack": "SiO₂ on the polar faces of 4H-SiC (model 3)", "series": ["XPS lines: F on the dangling bonds in a stack of SiO₂ on the polar faces of 4H-SiC (model 3)"], "model": "The clean cell has 280 atoms and is 11.1 × 11.1 Å in the plane. It repeats 15 Å of 4H-SiC and 12 Å of amorphous SiO₂, with no vacuum. In the plane the 4H-SiC has r²SCAN's lattice constant (a = 3.078 Å). The film is one small, fully bonded network of about 2.2 g/cm³, which stands in for the glass. Interface 1 has 11 Si–O bonds to the film, with one C adatom on a hollow between three Si (the H3 site). Interface 2 has six C–Si and three C–O bonds to the film. The cell is one of 48 networks that were annealed by switching bonds under a model of springs, with eight H atoms on chosen sorts of site. The learned potential PET-MAD relaxed the lowest, and r²SCAN chose among eight for a low energy, a clean gap, a small field in the channel and a usual density. The cell was aged until 47 anneals and pushes with PET-MAD proposed nothing that r²SCAN put 0.01 eV lower. r²SCAN then relaxed its atoms and its period. A real interface has many local structures, and this is only one.", "method": "XPS binding energies by ΔSCF in VASP 6.6.1, with plane waves to 420 eV and PAW potentials, in the screened hybrid HSE06, the meta-GGA r²SCAN and the GGA PBEsol, each self-consistent. A binding energy is the total energy with one core electron taken from one atom, less the ground state's, with the atoms held. The valence electrons relax about the hole. The hole is spherical and has no spin, and the other core electrons are frozen, so there are no multiplets, spin–orbit splittings, satellites or widths. The structures were relaxed beforehand in our DFT code's HSE06. The runs have the one k-point (¼, ¼, ¼). The electron leaves the cell, and the hole's periodic images are removed by this study's own solution of Komsa and Pasquarello's model, with the layers' calculated optical permittivities. That leaves a lone hole at its nearest interface, with the thick layer on each side going on for ever, and with any layer of under 8.5 Å between them as it is. No layer has free carriers. The defect has the lowest form that a search found near its site, from starts that were built by rule or proposed by learned potentials. It's named as it was built, and its bonds show what it became. Only a few of the added and near atoms have a hole. Most near ones were picked for a bond to an added atom or for the largest change of their potential in our DFT code, so they aren't typical. Each charge has the spin that a search for lower electronic states found in our DFT code, and keeps it with the hole. Of the charges that stayed at the defect, those given are up to three that HSE06 has lowest as the Fermi level crosses the gap of 4H-SiC, with the one at its top, and the neutral one of a bare O vacancy. None under −4 was tried, and those over +4 only for some impurities and added protons. The defect's own images are removed by that model too, with static permittivities, and its cell is lined up with the clean stack at the far atoms. The PAW files are C, F, H, O and Si_GW. VASP's warning from BRMIX comes once, as a charged cell's run starts from neutral atoms' densities, and is harmless there. Where mixing didn't settle, a run went on by direct minimisation, and any error from FEXCP is that first try's.", "known_errors": "Against measurements, this study's HSE06 values (r²SCAN's at metals) were off on average by 0.32 eV (28.4%) in 55 shifts of atoms at interfaces or defects (with the right sign in 50 of the 51 of 0.3 eV or more), 0.33 eV (12.1%) in 16 shifts between layers (with the right sign in 16 of the 16 of 0.3 eV or more) and 0.42 eV (42% of a typical shift of 1 eV) in 38 lines counted from another element's or from a metal's Fermi level. Our marks are 25% with nine right signs in ten for each of the first two groups, and 0.5 eV for the third. By those, the first misses. Without GeO₂'s values, whose miss led us to change Ge's PAW file, the first group was 0.29 eV (26.6%) off, and the first misses. 49 more measured values have no calculated one. A measured peak's assignment to a bonding is itself often inferred, and some were measured on another shell, as Ga's and Ge's 3d. As a test of the frozen core, HSE06's shifts between gas molecules were set against all-electron ΔSCF in PySCF: F 1s was, on average over 9 shifts, 0.05 eV (3%) off, mostly too large; C 1s was, on average over 6 shifts, 0.09 eV (2%) off, mostly too large. In r²SCAN, a cell of twice the area moved six shifts in three clean stacks by up to 0.04 eV (4% of a shift of 1 eV), and a 4 × 4 mesh of k-points by up to 0.01. A shift between two layers includes this model's interface dipole. Its error can only be judged from the band offsets, which have the functional's own error too. In our DFT code's HSE06 its barrier for holes from 4H-SiC into amorphous SiO₂, at its (0001) face, is 0.30 eV (11%) under the median of 4 laboratories' measurements, which span 1.1 eV. Over this study's defects the size checks average 0.02, 0.03 and 0.07 eV at charges 0, ±1 and ±2 (about 9, 3 and 6% of the initial-state changes), though far-reaching forms have none. At ±3 and ±4, where few have one, the correction for the defect's images averages 0.4 eV (25%). No higher charge has one, so those are the least sure. ", "notes": ["With the defect in charge −2, some of its carriers may lie in one of the stack's own traps, and not on the defect."], "conventions": "A shift is positive where the binding energy is higher, and counts from a layer's mean line in the clean stack: C 1s from that of the 4H-SiC. A mean line is that of the layer's regular inner atoms, with their mean initial state and the mean screening of up to three of them. A shift's initial-state part is that of the core's Kohn–Sham level in the ground state, and its final-state part is the rest, which comes from how the hole is screened. Each binding energy is calculated as a difference from the same line in a gas, and put on an absolute scale by the measured F 1s at 694.23 eV in HF (as given in Huang, J. Chem. Theory Comput., 20, 7990, 2024) and C 1s at 290.91 eV in CH₄ (as given in Huang, J. Chem. Theory Comput., 20, 7990, 2024). A shift uses no measured value. The valence edge of 4H-SiC is its bulk's, at the layer's middle in the clean stack, in each functional's own bands, and a crystal's includes spin–orbit coupling. Its distance from this cell's last filled level is our DFT code's, with r²SCAN's for PBEsol. A measurement from the Fermi level is higher by that level's height over the edge. An IAO charge is an atom's charge in our DFT code's intrinsic atomic orbitals, in HSE06, without the hole. Atoms keep their numbers in the clean stack. A depth counts from the plane that divides two layers, which an interface's own atoms can lie on either side of. Interface 1 is the Si face, (0001), of 4H-SiC under SiO₂. Interface 2 is the C face, (000-1), of 4H-SiC under SiO₂. Added atoms follow the last. A change is an atom's binding energy with the defect, less its own in the clean stack. Places in Å count from the defect's centre, with z across the layers.", "mean_lines_of_the_clean_stack": [{"line": "C 1s", "layer": "4H-SiC", "inner_atoms": 60, "of_which_a_hole_counts_in_the_mean": 1, "shift_eV": "the zero", "C 1s binding energy from the valence edge of 4H-SiC, eV": {"HSE06": 281.51, "r²SCAN": 281.83, "PBEsol": 282.28}, "standard_deviation_of_their_initial_state_shifts_in_PBEsol_eV": 0.09, "slope_of_the_layer's_initial_state_shifts_along_z_in_PBEsol_eV_per_nm": -0.14, "part of the line that is screening by the other layers, in the continuum model, eV": 0.04}], "the_same_atoms_in_the_clean_stack": [{"atom": "C5", "place": "0.7 Å into the 4H-SiC from interface 2", "bonds_angstrom": {"H184": 1.098, "Si27": 1.872, "Si19": 1.876, "Si22": 1.881}, "iao_charge": -0.99, "C 1s shift, eV": {"HSE06": 0.4, "r²SCAN": 0.43, "PBEsol": 0.35}, "parts_of_PBEsol's_shift_eV": {"initial_state": -0.02, "final_state": 0.37}}, {"atom": "C2", "place": "0.8 Å into the 4H-SiC from interface 2", "bonds_angstrom": {"O235": 1.478, "Si16": 1.886, "Si17": 1.895, "Si19": 1.91}, "iao_charge": -0.56, "C 1s shift, eV": {"HSE06": 1.68, "r²SCAN": 1.67, "PBEsol": 1.61}, "parts_of_PBEsol's_shift_eV": {"initial_state": 1.37, "final_state": 0.24}}], "with_the_defect": [{"charge": "0", "net_spin_moment_mu_B": 0, "place": "at interface 2", "new_bonds_angstrom": {"C5–F281": 1.43}, "atoms_with_a_hole": [{"atom": "F281", "which": "added", "place": "0.7 Å into the amorphous SiO₂ from interface 2", "bonds_angstrom": {"C5": 1.427}, "iao_charge": -0.32, "F 1s binding energy from the valence edge of 4H-SiC, eV": {"HSE06": 684.03, "r²SCAN": 684.53, "PBEsol": 684.76}}, {"atom": "C5", "which": "bonded to the added F", "place": "0.7 Å into the 4H-SiC from interface 2", "bonds_angstrom": {"F281": 1.427, "Si19": 1.888, "Si27": 1.889, "Si22": 1.907}, "iao_charge": -0.49, "C 1s shift, eV": {"HSE06": 2.19, "r²SCAN": 2.16, "PBEsol": 2.07}, "parts_of_PBEsol's_shift_eV": {"initial_state": 1.72, "final_state": 0.35}, "change_eV": {"HSE06": 1.79, "r²SCAN": 1.73, "PBEsol": 1.71}, "parts_of_PBEsol's_change_eV": {"initial_state": 1.75, "final_state": -0.04}}, {"atom": "C2", "which": "3.2 Å from the defect's centre", "place": "0.8 Å into the 4H-SiC from interface 2", "bonds_angstrom": {"O235": 1.476, "Si16": 1.885, "Si17": 1.895, "Si19": 1.908}, "iao_charge": -0.56, "C 1s shift, eV": {"HSE06": 1.71, "r²SCAN": 1.7, "PBEsol": 1.64}, "parts_of_PBEsol's_shift_eV": {"initial_state": 1.41, "final_state": 0.23}, "change_eV": {"HSE06": 0.03, "r²SCAN": 0.03, "PBEsol": 0.03}, "parts_of_PBEsol's_change_eV": {"initial_state": 0.04, "final_state": -0.01}}], "near_atoms_angstrom": {"C5": [0.04, 0.0], "F281": [-0.04, 0.0], "Si19": [-1.28, 1.24, 1.24], "Si27": [-0.36, -1.76, 1.28], "Si22": [1.79, 0.51, 1.29], "O272": [1.79, -1.71, -1.76], "O274": [2.47, 0.76, -1.74], "C7": [-0.84, 2.96, 0.57], "C2": [-3.02, 0.65], "C11": [-2.13, -2.21, 0.81], "C9": [2.17, 2.24, 0.64], "C12": [-2.97, 0.65], "O263": [0.64, 2.54, -1.81], "C6": [3.07, 0.64], "Si215": [2.92, -0.68, -1.22], "Si210": [2.09, 2.21, -1.22], "C34": [-1.25, 1.24, 3.15], "C42": [-0.37, -1.73, 3.18], "C37": [1.76, 0.49, 3.17]}, "PBEsol's initial-state changes of the near atoms' lines, with no hole, eV": {"C5 1s": 1.75, "Si19 2p": -0.01, "Si27 2p": 0.0, "Si22 2p": -0.01, "O272 1s": -0.13, "O274 1s": -0.09, "C7 1s": 0.05, "C2 1s": 0.04, "C11 1s": 0.02, "C9 1s": 0.02, "C12 1s": 0.05, "O263 1s": -0.13, "C6 1s": 0.02, "Si215 2p": -0.06, "Si210 2p": -0.05, "C34 1s": 0.04, "C42 1s": 0.06, "C37 1s": 0.07}}, {"charge": "−2", "net_spin_moment_mu_B": 0, "place": "0.1 Å into the 4H-SiC from interface 2", "new_bonds_angstrom": {"C5–F281": 1.43, "Si200–O235": 1.83}, "broken_bonds_angstrom": {"C2–O235": 3.58}, "atoms_with_a_hole": [{"atom": "F281", "which": "added", "place": "0.6 Å into the amorphous SiO₂ from interface 2", "bonds_angstrom": {"C5": 1.427}, "iao_charge": -0.32}, {"atom": "C5", "which": "bonded to the added F", "place": "0.8 Å into the 4H-SiC from interface 2", "bonds_angstrom": {"F281": 1.427, "Si27": 1.884, "Si22": 1.896, "Si19": 1.904}, "iao_charge": -0.5, "parts_of_PBEsol's_shift_eV": {"final_state": 0.35}, "parts_of_PBEsol's_change_eV": {"final_state": -0.02}}, {"atom": "C2", "which": "3.1 Å from the defect's centre", "place": "0.8 Å into the 4H-SiC from interface 2", "bonds_angstrom": {"Si19": 1.779, "Si17": 1.785, "Si16": 1.787}, "bond_angles_degrees": [111, 111, 112], "iao_charge": -1.19, "parts_of_PBEsol's_shift_eV": {"initial_state": -2.33, "final_state": -0.03}, "parts_of_PBEsol's_change_eV": {"final_state": -0.26}}], "near_atoms_angstrom": {"C5": [0.05, -0.02], "F281": [-0.05, 0.02], "Si19": [-1.31, 1.2], "Si27": [-0.37, -1.79, 1.22], "Si22": [1.8, 0.46], "O272": [1.7, -1.74, -1.77], "C7": [2.92, 0.57], "C2": [-2.94, 0.69, 0.76], "O274": [2.48, 0.7, -1.76], "C9": [2.19, 2.19], "O263": [0.66, 2.49, -1.83], "C11": [-2.14, -2.23], "C6": [3.05, -0.79, 0.62], "C12": [-3.02, 0.62], "Si210": [2.11, 2.14, -1.23], "Si215": [2.9, -0.77], "C34": [-1.2, 3.18], "C42": [-0.37, -1.77, 3.14], "C37": [1.78, 0.45, 3.16]}, "PBEsol's initial-state changes of the near atoms' lines, with no hole, eV": {"Si27 2p": -0.8}}], "agreement_of_the_functionals_on_the_changes": {"margin": 0.1, "all methods": {"on_each_atom's_sign": {"agree": 3, "disagree": 0, "too_close_to_tell": 1}, "on_each_pair's_order": {"agree": 6, "disagree": 0}}, "r²SCAN against HSE06": {"on_each_atom's_sign": {"agree": 3, "disagree": 0, "too_close_to_tell": 1}, "on_each_pair's_order": {"agree": 6, "disagree": 0}, "mean_difference": -0.01, "mean_absolute_difference_as_percent_of_the_mean_size": 2.4, "mean_absolute_difference_in_changes_between_atoms_as_percent_of_their_mean_size": 2.1}, "PBEsol against HSE06": {"on_each_atom's_sign": {"agree": 3, "disagree": 0, "too_close_to_tell": 1}, "on_each_pair's_order": {"agree": 6, "disagree": 0}, "mean_difference": 0.0575, "mean_absolute_difference_as_percent_of_the_mean_size": 5.7, "mean_absolute_difference_in_changes_between_atoms_as_percent_of_their_mean_size": 6.0}}, "median minutes for one hole on 32 CPUs, with each functional starting from the last one's orbitals": {"PBEsol": 3.4, "r²SCAN": 3.9, "HSE06": 16.5}, "run_times": ["single points of the ground state in VASP, in PBEsol, then r²SCAN, then HSE06, 3 runs (280 atoms): 1,902 to 2,893 s each on 32 vCPUs (AMD EPYC).", "single points with a core hole in VASP, in PBEsol, then r²SCAN, then HSE06, 9 runs (280 atoms): 1,049 to 1,967 s each on 32 vCPUs (AMD EPYC, Intel Xeon)."]}